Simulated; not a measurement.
{"material": "amorphous SiO₂/largely crystalline HfO₂ with an oxide layer of 75% Ba and 25% Cs", "family": "dipole layers between amorphous silica and largely crystalline hafnia", "design": {"dopant": "Ba", "codopant": "Cs", "share": 25}, "added_cations_1e14_per_cm2": {"Ba": 5.44, "Cs": 1.81}, "method": "Learned potentials made this structure. NEP89 quenched the two films, and PET-MAD relaxed them, and then, with every mass set to 25 u, melted the middle of the stack at 5000 K, held it at 3200 K for 4.5 ps, cooled it to 1400 K in 9 ps and then to 100 K, and relaxed it. r²SCAN at 500 eV (PAW, Γ point, dipole correction) then relaxed it for up to 12 steps, towards 0.12 eV/Å. Atoms tagged 0 stayed where the potentials put them, and those tagged 2 moved as one body. The undoped stacks' and crystalline oxides' values were calculated beforehand in the DFT code, with the same PAW files. A threshold shift is the vacuum step of a blank, which is the same stack with a layer of HfO₂, less this stack's.", "check_against_measurements": "This method missed its check: for six elements, differences between mean shifts were 0.32 V off, where 0.25 was allowed and predicting no change gives 0.44. That supports a large change's direction, and not its size. The other quantities are unchecked. No measured shift was compared for Ba. No measured shift was compared for Cs.", "limits": "There is no silicon channel, gate metal or fixed charge, and the layer was put at the interface by hand. The potentials have no explicit long-range electrostatics. PET-MAD's energies favour large dipoles more than r²SCAN's do, so it probably exaggerates differences between layers. The slab's free faces can set its gap. The melt's height is fixed by an assumed volume for each oxide, which the added thickness mostly repeats.", "note": "This is one small glass. Its step scatters from glass to glass by 0.6 to 1.2 V, depending on the layer, so only the mean of many is a prediction. A state's shares are as the DFT code divides it among the atoms, and another division would give other shares.", "zero_of_the_shifts": "The blank only adds HfO₂ to HfO₂, which should shift nothing, yet its vacuum step lies 0.26 ± 0.05 V from that of the stack with no layer, for an unknown cause. So the zero of these shifts is unsure by about that much, and those from the blank were mostly more negative than the measured ones.", "threshold_shift_of_all_cells_V": {"mean": -1.542, "standard_error": 0.089, "cells": 127, "mean_from_the_stack_with_no_layer": -1.273}, "r2SCAN": {"vacuum_step_hafnia_less_silica_eV": 3.31, "slab_gap_eV": 0.64, "highest_filled_state_shares": {"O": 0.94, "Si": 0.0, "Hf": 0.03, "Ba": 0.03, "Cs": 0.01}, "lowest_empty_state_shares": {"O": 0.65, "Si": 0.31, "Hf": 0.0, "Ba": 0.04, "Cs": 0.0}, "threshold_shift_V": -4.918, "largest_force_left_eV_per_angstrom": 0.65, "dopants": {"Ba": {"effective_coordination_number": 4.67, "oxygen_bond_angstrom": 2.603, "share_of_its_oxygens_on_Si": 0.45, "share_of_its_oxygens_on_Hf": 0.55}, "Cs": {"effective_coordination_number": 5.65, "oxygen_bond_angstrom": 3.055, "share_of_its_oxygens_on_Si": 0.33, "share_of_its_oxygens_on_Hf": 0.83}}, "Si_O_Si_bridges": 43, "oxygens_on_one_Si": 9, "O_O_bonds": 0}, "structure_from_the_learned_potentials": {"cell_angstrom": [10.5, 10.5, 30.0], "elements": "O O O Si O Si O Si O O O Si Si O Si O Si O O Si O O O Si Si O O O Si Si O Si O Si O Si O Si O Si O O Si O Si O O O O Si O O O O O O O O O O Si O Si O Si O O O O O Si O Hf Hf O Hf O O O O O O Hf O Hf Hf O Hf O Hf O O O O O Hf Hf Hf O O Hf O Hf O O O O Hf Hf O O O Hf O O O Hf O O Hf O O O Hf O O O O O O Hf O Hf O O O Hf O O Hf O O Hf O Ba O O Cs O Ba O O O Cs Ba Ba O Ba Ba", "tags": "111010011010001111101001000000111001010101100100101101010011110010001110222112122122121111221112111212121121212122121122212221212111212212121221111111111111111", "positions_angstrom": [[2.739, 5.816, 10.068], [4.319, 1.572, 12.136], [4.403, 0.296, 9.84], [3.048, 6.274, 8.541], [5.684, 5.717, 9.959], [3.704, 4.766, 6.076], [3.866, 1.414, 7.586], [4.911, 0.27, 11.388], [1.571, 5.746, 12.372], [5.513, 8.206, 5.461], [7.149, 5.523, 12.181], [8.765, 9.824, 6.394], [5.03, 0.634, 8.403], [2.208, 0.648, 5.637], [0.049, 5.186, 12.8], [0.702, 0.206, 15.314], [5.632, 7.118, 9.111], [9.206, 10.052, 11.939], [8.533, 1.446, 9.896], [8.962, 6.721, 6.585], [0.049, 4.35, 14.118], [8.94, 5.704, 7.864], [10.147, 10.12, 5.549], [2.601, 4.909, 11.414], [7.987, 1.631, 8.38], [7.657, 6.452, 5.614], [0.04, 3.918, 9.022], [5.44, 9.821, 7.511], [5.764, 9.775, 5.904], [8.961, 4.293, 8.661], [4.704, 9.177, 11.914], [6.305, 8.889, 11.562], [1.355, 1.844, 8.926], [3.611, 1.467, 5.986], [2.461, 5.691, 5.473], [7.878, 6.597, 13.151], [8.666, 0.412, 7.583], [5.883, 9.89, 16.272], [1.766, 6.825, 7.719], [0.932, 0.397, 8.791], [6.324, 6.992, 7.658], [7.956, 4.494, 9.897], [4.905, 3.089, 12.55], [6.371, 1.542, 8.453], [6.106, 6.777, 6.053], [6.555, 0.017, 11.404], [8.414, 3.063, 7.731], [5.112, 5.533, 5.65], [9.52, 6.548, 12.687], [1.471, 6.856, 6.11], [6.46, 8.187, 10.051], [10.486, 10.173, 9.842], [4.819, 0.511, 5.309], [1.983, 3.496, 10.921], [8.879, 8.308, 6.99], [6.028, 3.375, 11.372], [3.632, 4.993, 7.696], [3.628, 3.132, 5.663], [3.87, 4.368, 12.282], [5.972, 0.804, 17.208], [9.563, 0.656, 10.893], [7.78, 6.508, 14.687], [1.202, 9.896, 6.056], [1.726, 8.403, 5.576], [6.675, 4.76, 10.852], [1.096, 9.805, 7.66], [4.09, 7.516, 8.739], [7.354, 10.024, 5.577], [10.113, 4.369, 11.446], [0.052, 1.872, 11.308], [0.441, 3.278, 10.508], [10.402, 6.494, 5.843], [4.087, 9.483, 24.257], [9.344, 9.478, 24.269], [5.234, 0.73, 24.691], [2.815, 9.362, 20.556], [6.87, 4.321, 20.979], [0.307, 2.478, 22.872], [9.431, 4.3, 20.973], [5.559, 5.982, 22.872], [5.23, 4.233, 24.686], [4.483, 9.713, 19.5], [4.083, 5.979, 24.256], [8.09, 2.478, 22.686], [5.634, 4.337, 19.161], [1.425, 0.73, 23.154], [9.551, 5.924, 18.859], [0.37, 7.688, 18.964], [2.979, 2.26, 16.003], [8.248, 6.014, 20.556], [0.31, 9.48, 22.874], [8.085, 5.982, 22.685], [1.835, 9.186, 18.824], [4.759, 0.056, 15.267], [1.631, 4.301, 21.088], [1.42, 7.729, 23.15], [4.845, 2.167, 15.981], [2.813, 2.577, 20.487], [6.972, 9.391, 19.063], [2.794, 0.735, 24.63], [5.867, 0.735, 19.281], [10.487, 7.724, 24.684], [3.028, 5.996, 20.497], [5.229, 7.73, 24.688], [6.876, 6.042, 18.952], [6.845, 0.733, 21.052], [8.048, 0.73, 24.648], [5.513, 7.853, 19.403], [4.084, 2.479, 24.259], [4.391, 6.148, 18.892], [2.832, 5.976, 22.668], [1.968, 0.719, 20.967], [1.421, 4.228, 23.152], [2.838, 9.491, 22.669], [9.518, 9.193, 18.74], [5.565, 9.483, 22.877], [8.333, 2.548, 20.5], [6.85, 7.684, 21.01], [2.79, 4.231, 24.625], [9.342, 2.476, 24.269], [0.305, 5.977, 22.869], [4.274, 1.874, 19.413], [8.044, 7.731, 24.642], [6.675, 4.231, 23.168], [10.486, 4.227, 24.687], [5.324, 8.576, 17.09], [2.837, 2.478, 22.668], [4.131, 7.699, 20.868], [2.79, 7.732, 24.62], [5.297, 3.709, 17.204], [8.434, 9.467, 20.476], [6.862, 2.579, 19.108], [9.339, 5.976, 24.268], [1.638, 5.932, 19.03], [8.044, 4.229, 24.642], [8.094, 9.488, 22.686], [0.283, 4.357, 19.475], [10.491, 0.727, 24.689], [1.611, 7.709, 20.988], [6.679, 0.731, 23.171], [1.665, 2.939, 18.921], [5.564, 2.48, 22.878], [6.674, 7.731, 23.169], [9.432, 7.683, 20.732], [9.486, 9.277, 14.535], [4.129, 4.232, 20.529], [7.331, 8.049, 12.482], [8.263, 3.774, 16.242], [9.338, 0.785, 20.475], [2.566, 9.178, 16.4], [5.288, 3.003, 14.088], [9.48, 2.97, 18.788], [7.347, 9.633, 15.663], [2.729, 5.244, 16.483], [0.282, 0.855, 18.219], [9.477, 7.768, 10.327], [0.411, 7.698, 16.94], [1.512, 2.05, 14.059], [8.069, 7.51, 17.099]]}, "structure_after_r2SCAN": {"cell_angstrom": [10.5, 10.5, 30.0], "elements": "O O O Si O Si O Si O O O Si Si O Si O Si O O Si O O O Si Si O O O Si Si O Si O Si O Si O Si O Si O O Si O Si O O O O Si O O O O O O O O O O Si O Si O Si O O O O O Si O Hf Hf O Hf O O O O O O Hf O Hf Hf O Hf O Hf O O O O O Hf Hf Hf O O Hf O Hf O O O O Hf Hf O O O Hf O O O Hf O O Hf O O O Hf O O O O O O Hf O Hf O O O Hf O O Hf O O Hf O Ba O O Cs O Ba O O O Cs Ba Ba O Ba Ba", "tags": "111010011010001111101001000000111001010101100100101101010011110010001110222112122122121111221112111212121121212122121122212221212111212212121221111111111111111", "positions_angstrom": [[2.656, 5.936, 10.065], [4.424, 1.814, 12.075], [4.397, 0.388, 9.854], [3.048, 6.274, 8.541], [5.748, 5.789, 9.951], [3.704, 4.766, 6.076], [3.866, 1.414, 7.586], [4.978, 0.475, 11.393], [1.648, 6.017, 12.464], [5.513, 8.206, 5.461], [7.443, 5.863, 11.975], [8.765, 9.824, 6.394], [5.03, 0.634, 8.403], [2.208, 0.648, 5.637], [0.078, 5.532, 12.856], [0.322, 0.8, 15.439], [5.646, 7.185, 9.122], [9.391, 10.286, 11.949], [8.568, 1.435, 9.855], [8.962, 6.721, 6.585], [-0.052, 4.446, 13.954], [8.94, 5.704, 7.864], [10.147, 10.12, 5.549], [2.587, 5.11, 11.472], [7.987, 1.631, 8.38], [7.657, 6.452, 5.614], [0.04, 3.918, 9.022], [5.44, 9.821, 7.511], [5.764, 9.775, 5.904], [8.961, 4.293, 8.661], [4.785, 9.41, 11.977], [6.349, 9.086, 11.521], [1.428, 2.016, 8.286], [3.611, 1.467, 5.986], [2.461, 5.691, 5.473], [7.919, 6.892, 13.145], [8.666, 0.412, 7.583], [5.144, 10.627, 15.975], [1.766, 6.825, 7.719], [1.013, 0.599, 8.618], [6.324, 6.992, 7.658], [7.956, 4.402, 9.881], [4.934, 3.335, 12.577], [6.371, 1.542, 8.453], [6.106, 6.777, 6.053], [6.611, 0.198, 11.267], [8.414, 3.063, 7.731], [5.112, 5.533, 5.65], [9.613, 6.92, 12.928], [1.471, 6.856, 6.11], [6.39, 8.316, 10.034], [10.821, 10.564, 9.954], [4.819, 0.511, 5.309], [1.879, 3.716, 11.021], [8.879, 8.308, 6.99], [6.172, 3.604, 11.537], [3.632, 4.993, 7.696], [3.628, 3.132, 5.663], [3.931, 4.588, 12.162], [5.381, 1.51, 16.954], [9.68, 0.918, 10.914], [7.457, 6.74, 14.6], [1.202, 9.896, 6.056], [1.726, 8.403, 5.576], [6.792, 4.917, 10.87], [1.096, 9.805, 7.66], [4.09, 7.516, 8.739], [7.354, 10.024, 5.577], [10.135, 5.032, 11.302], [-0.15, 2.33, 11.344], [0.322, 3.711, 10.63], [10.402, 6.494, 5.843], [3.284, 10.352, 24.036], [8.541, 10.347, 24.048], [4.431, 1.599, 24.47], [2.029, 10.211, 20.357], [6.096, 5.139, 20.736], [-0.495, 3.347, 22.652], [8.653, 5.15, 20.773], [4.757, 6.851, 22.651], [4.427, 5.102, 24.465], [3.642, 10.604, 19.193], [3.28, 6.848, 24.036], [7.287, 3.347, 22.465], [4.88, 5.141, 19.015], [0.622, 1.599, 22.934], [8.729, 6.738, 18.64], [-0.482, 8.509, 18.776], [2.514, 3.303, 15.732], [7.465, 6.85, 20.372], [-0.492, 10.349, 22.653], [7.282, 6.851, 22.464], [1.009, 9.96, 18.641], [3.893, 0.788, 15.124], [0.866, 5.142, 20.853], [0.617, 8.598, 22.93], [4.337, 3.044, 15.994], [2.093, 3.473, 20.233], [6.16, 10.235, 18.877], [1.991, 1.604, 24.409], [5.113, 1.567, 19.051], [9.684, 8.593, 24.463], [2.225, 6.878, 20.297], [4.427, 8.599, 24.467], [6.054, 6.896, 18.807], [6.035, 1.607, 20.815], [7.245, 1.599, 24.427], [4.73, 8.698, 19.237], [3.282, 3.348, 24.038], [3.575, 7.03, 18.675], [2.03, 6.846, 22.447], [1.25, 1.608, 20.641], [0.618, 5.097, 22.931], [2.036, 10.36, 22.448], [8.676, 9.994, 18.435], [4.762, 10.352, 22.656], [7.578, 3.368, 20.306], [6.082, 8.546, 20.801], [1.987, 5.1, 24.404], [8.539, 3.345, 24.048], [-0.498, 6.846, 22.648], [3.592, 2.893, 19.022], [7.242, 8.6, 24.421], [5.872, 5.1, 22.947], [9.684, 5.096, 24.466], [4.671, 9.315, 16.853], [2.034, 3.347, 22.447], [3.348, 8.588, 20.668], [1.988, 8.601, 24.399], [4.769, 4.695, 16.947], [7.634, 10.294, 20.263], [6.152, 3.392, 18.852], [8.536, 6.845, 24.047], [0.829, 6.799, 18.825], [7.241, 5.098, 24.421], [7.291, 10.357, 22.466], [-0.492, 5.206, 19.281], [9.688, 1.596, 24.468], [0.817, 8.564, 20.77], [5.876, 1.6, 22.951], [0.967, 3.868, 18.658], [4.761, 3.349, 22.657], [5.872, 8.6, 22.948], [8.658, 8.526, 20.494], [9.038, 9.876, 14.902], [3.366, 5.127, 20.349], [7.466, 8.336, 12.396], [7.771, 4.096, 16.067], [8.558, 1.587, 20.278], [2.045, 9.608, 16.464], [5.22, 3.383, 14.116], [8.771, 3.763, 18.631], [6.523, 10.296, 15.215], [1.907, 5.93, 16.36], [-0.347, 1.656, 18.139], [9.8, 8.098, 10.642], [-0.388, 8.407, 16.696], [1.546, 2.114, 13.962], [7.146, 8.072, 16.882]]}, "run_times": ["melt and quench of 2 cells with the learned potential PET-MAD, 64 runs (159 atoms): 1,975 to 6,452 s each on 4 vCPUs (AMD EPYC, Intel Xeon).", "r²SCAN relaxation, 127 runs (159 atoms): 155 to 1,009 s each on 16 vCPUs (AMD EPYC, Intel Xeon).", "HSE06 single point, 4 runs (159 atoms): 439 to 896 s each on 16 vCPUs (AMD EPYC, Intel Xeon).", "r²SCAN relaxation (159 atoms): 468 s on 16 vCPUs (AMD EPYC)."]}